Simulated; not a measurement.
{"formula": "C5H6AgNO3", "space_group": "P2_1/c", "property": "band gap", "method": {"name": "HSE06, without phonons or spin–orbit coupling, but for the values that name the coupling", "program": "dft", "known_error": "In our tests on crystals other than halides to which it gave 4 to 6 eV, HSE06 missed 14 measured band gaps by 0.4 eV on average, nearly always too narrow, and 28 edges of absorption by as much, either way."}, "notes": ["HSE06's band edges were sought on its k-mesh, at points where the ground state's bands lie at or near their edges, and where its own levels pointed to a narrower gap. So a place that symmetry doesn't fix is usually taken from those bands, and is only rough.", "Coordinates of k are in the reciprocal axes of the conventional cell."], "structure": {"cell": {"a": 7.282, "b": 5.072, "c": 16.967, "beta": 111.45}, "sites": [["Ag", "4e", 0.0609, 0.223, 0.0505], ["C", "4e", 0.1777, 0.0391, 0.8319], ["C", "4e", 0.2211, 0.1149, 0.7544], ["C", "4e", 0.2902, 0.2585, 0.3989], ["C", "4e", 0.3576, 0.7245, 0.5896], ["C", "4e", 0.4447, 0.1392, 0.3657], ["O", "4e", 0.1422, 0.0205, 0.6827], ["O", "4e", 0.2396, 0.6569, 0.0261], ["O", "4e", 0.335, 0.499, 0.6156], ["N", "4e", 0.3601, 0.1957, 0.276], ["H", "4e", 0.0185, 0.0497, 0.8166], ["H", "4e", 0.1898, 0.1033, 0.4018], ["H", "4e", 0.2236, 0.6649, 0.3489], ["H", "4e", 0.3594, 0.16, 0.9624], ["H", "4e", 0.4032, 0.1094, 0.2313], ["H", "4e", 0.4661, 0.572, 0.8777]], "relaxed_in": "r²SCAN+rVV10", "starting_structure": "a measured one from the Crystallography Open Database"}, "values": {"band_gap_eV": 4.86, "gap_type": "indirect, but nearly direct", "valence_top_at": "near k = (0, 0.33, 0)", "conduction_bottom_at": "Γ", "least_direct_gap_eV": 4.87, "least_direct_gap_at": "Γ", "band_gap_with_spin_orbit_eV": 4.83}, "ground_state": {"method": "r²SCAN+rVV10", "program": "dft", "energy_above_hull_meV_per_atom": 188, "band_gap_eV": 3.57, "magnetic_order": "none"}, "notes_on_the_results": {"notes": ["The gap with spin–orbit coupling is HSE06's, less the 0.03 eV that the coupling takes from the gap in r²SCAN on this structure.", "The remaining notes are on the crystal's structure and ground state.", "Its volume ends 8% smaller than in the measured structure from which it began. The calculation leaves out thermal and zero-point expansion."]}, "run_times": {"this_property": ["HSE06 single point with band energies (64 atoms, 12 k-points, bands at 8 k-points): 46 s on 16 vCPUs (AMD EPYC).", "r²SCAN single point, 2 runs (64 atoms): 9 s (18 k-points) and 20 s (72 k-points) on 16 vCPUs (AMD EPYC).", "r²SCAN single point with band energies, 2 runs (64 atoms, 18 k-points): 16 s (bands at 29 k-points) and 21 s (bands at 58 k-points) on 16 vCPUs (AMD EPYC).", "r²SCAN+SOC single point with band energies (64 atoms, 18 k-points, with a search for the band edges over many further k-points): 26 s on 16 vCPUs (AMD EPYC).", "Together these used 37 vCPU-minutes.", "Of these, the runs added for a study of the band edges with spin–orbit coupling (methods run: r²SCAN, r²SCAN+SOC) used 25 vCPU-minutes.", "A calculation may also rest on runs that weren't added for it."]}}